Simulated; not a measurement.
{"reaction": "Nb(NtBu)(NEt2)3 + NH3 → Nb(NtBu)(NH2)(NEt2)2 + HNEt2", "what": "Exchange of NEt2 in (tert-butylimido)tris(diethylamido)niobium (TBTDEN) with NH3, in the gas", "ligands": {"NtBu": "tert-butylimido", "NEt2": "diethylamido", "NH2": "amido"}, "about": "Each species is calculated as one uncharged molecule in vacuum, in its lowest form found, whatever its form in a real solid, liquid or vapour. Molecules are chosen to fill series, and some have never been made.", "series": ["Exchange of NEt2 in Nb(NtBu)(NEt2)3 with a co-reactant, in the gas"], "method": {"program": "The DFT code, in Gaussian basis sets, with all electrons and scalar relativity (X2C).", "structures": "Shapes, conformers and spins were searched with the learned potential OrbMol-v2. The lowest few of each spin were then relaxed in PBE0-D3(BJ), which also gave the harmonic vibrations. That used x2c-TZVPPall on C and H, and the energies' basis on other atoms.", "energies": "Single points on those structures, each with a search for lower electronic states, in x2c-TZVPPall (quadruple zeta from K on) with added diffuse functions, and with no counterpoise correction. Open shells are unrestricted, and so is a singlet where that lowers it. Each species has the spin that is lowest in ωB97M-V, which is the main method. ωB97M(2) is a double hybrid.", "thermal_terms": "An ideal gas at 1 bar, of rigid rotors with PBE0-D3(BJ)'s unscaled harmonic vibrations. The entropy of modes under about 100 cm⁻¹ is damped by Grimme's formula. Only one conformer counts, so entropies and free energies of floppy molecules are rough. All the methods share these terms, and the spin–orbit shift.", "charges_and_bond_orders": "Intrinsic charges and spin populations come from the DFT code's own form of intrinsic atomic orbitals, and bond orders are Wiberg–Mayer indices in similar orbitals.", "spin_orbit_coupling": "Its shift is that of self-consistent two-component PBE0, in a triple-zeta basis with spin–orbit core potentials on heavy atoms. A light degenerate radical has its first-order lowering instead, and a free F, Cl or Br atom has its hydride's shift plus that lowering (an atom's from the DFT code's built-in PBE atom)."}, "check_against_measurements": "This reaction counts as unchecked, as the check had too few cases like it. On 30 measured exchange enthalpies (nearly all the mean, per ligand, of replacing all of a centre's halides, methyls or hydrides with HF or water), ωB97M-V is off by a mean of 5 kJ/mol (11%), and passes the marks that were set beforehand.", "check_of_the_search": "Of 139 random reactions that were searched again, with 2.5 times the effort and other random starts, 0 of 263 species and 2 of 32 saddles came out over 4 kJ/mol lower. The largest fall in a barrier was 41 kJ/mol (13%). The reaction enthalpies moved by a mean of 0.1 kJ/mol (0.04%). That leaves out 1 whose repeat hadn't ended.", "products_less_reactants": {"enthalpy_at_298_K_kJ_per_mol": {"ωB97M-V": 6.8, "PBE0-D3(BJ)": 8.5, "r²SCAN-D4": 6.7, "ωB97M(2)": 11.3}, "agreement": "The 4 values agree on its sign. They span 5 kJ/mol, or 67% of ωB97M-V's.", "its_parts_kJ_per_mol": {"ωB97M-V electronic energy": 8.0, "spin–orbit shift": 0.0, "PBE0-D3(BJ) zero-point energy": 2.3, "heating to 298 K": -3.4}, "PBE0-D3(BJ)_entropy_at_298_K_J_per_mol_K": 45, "ωB97M-V_Gibbs_energy_at_1_bar_kJ_per_mol": {"298 K": -6, "500 K": -18, "700 K": -30}, "D3(BJ)_dispersion's_part_of_PBE0's_value_kJ_per_mol": 22.1}, "barrier": {"path": "One step, in the reactant's spin, in which one molecule of the co-reactant binds to the centre, and passes a hydrogen to the leaving ligand's donor atom. No other mechanism was searched, and one may be faster. Any complex of the two reactants isn't calculated here. Where a Lewis acid meets a base such as NH3 or H2O, the barrier from their complex can be higher by 100 kJ/mol or more.", "search": "It's the lowest found in 48 tries with the learned potential OrbMol-v2, refined in PBE0-D3(BJ). Only the potential's own saddle, which lies close by, was followed downhill to both sides.", "check_against_measurements": "This kind of step is unchecked, as the check had no such case. A check on 9 measured activation energies (of β-hydride elimination from alkyls of B, Al and Ga, and of the decay of SiH4, Si2H6 and GeH4) missed its marks, as only 5 gave a saddle in PBE0. With ωB97M-V added for such saddles, 9 of the same cases give one, and ωB97M-V is off by a mean of 10 kJ/mol (6.3%), and most on Si2H6, whose saddle lies under its products. Its changes between like molecules are 83% off, and too few are clear for a verdict.", "from_the_separate_reactants_to_the_saddle_without_tunnelling": {"enthalpy_at_298_K_kJ_per_mol": {"ωB97M-V": 32.5, "PBE0-D3(BJ)": 28.0, "r²SCAN-D4": 24.8, "ωB97M(2)": 31.5}, "agreement": "The 4 values agree on its sign. They span 8 kJ/mol, or 24% of ωB97M-V's.", "its_parts_kJ_per_mol": {"ωB97M-V electronic energy": 39.1, "spin–orbit shift": 0.1, "PBE0-D3(BJ) zero-point energy": -0.2, "heating to 298 K": -6.5}, "PBE0-D3(BJ)_entropy_at_298_K_J_per_mol_K": -178, "ωB97M-V_Gibbs_energy_at_1_bar_kJ_per_mol": {"298 K": 86, "500 K": 120, "700 K": 153}, "D3(BJ)_dispersion's_part_of_PBE0's_value_kJ_per_mol": -25.7}, "saddle_in_PBE0-D3(BJ)": {"imaginary_wavenumber_cm⁻¹": 1270, "breaking": [{"bond": "N–H", "length_Å": 1.28, "order": 0.45}, {"bond": "Nb–N", "length_Å": 2.316, "order": 0.4}], "forming": [{"bond": "N–H", "length_Å": 1.301, "order": 0.42}, {"bond": "Nb–N", "length_Å": 2.29, "order": 0.4}], "moving_hydrogen's_intrinsic_charge_e": 0.28, "centre's_intrinsic_charge_e": 1.38, "atoms_Å": "Nb 0.000 0.000 0.000; C -3.101 0.032 -2.657; C -1.738 -0.655 -2.566; C -1.926 -2.171 -2.570; C -0.865 -0.235 -3.748; N -1.089 -0.272 -1.347; H -3.735 -0.264 -1.821; H -2.985 1.116 -2.632; H -3.607 -0.238 -3.587; H -2.534 -2.480 -1.717; H -0.959 -2.674 -2.507; H -2.426 -2.496 -3.485; H -0.707 0.845 -3.736; H -1.333 -0.508 -4.697; H 0.111 -0.719 -3.686; C -3.216 -0.525 1.403; C -2.209 -0.049 2.429; N -0.845 -0.429 2.113; C 0.012 -0.232 3.270; C 1.435 -0.718 3.066; H -3.201 -1.614 1.318; H -3.002 -0.113 0.416; H -4.223 -0.222 1.692; H -2.480 -0.468 3.409; H -2.285 1.044 2.537; H -0.417 -0.765 4.132; H 0.028 0.828 3.562; H 1.921 -0.257 2.200; H 1.469 -1.798 2.918; H 2.040 -0.483 3.944; C -2.333 3.282 0.212; C -1.062 2.851 -0.504; N -0.206 1.973 0.274; C 0.369 2.600 1.450; C 1.156 3.874 1.177; H -2.928 2.410 0.491; H -2.120 3.852 1.119; H -2.938 3.915 -0.439; H -1.326 2.320 -1.417; H -0.502 3.743 -0.813; H -0.407 2.816 2.198; H 1.041 1.881 1.927; H 0.509 4.694 0.862; H 1.902 3.716 0.396; H 1.671 4.193 2.085; C 2.806 1.866 -1.745; C 2.857 0.941 -0.538; N 1.910 -0.157 -0.609; C 2.364 -1.261 -1.434; C 3.412 -2.133 -0.757; H 1.816 2.317 -1.823; H 3.005 1.323 -2.671; H 3.549 2.664 -1.660; H 3.875 0.546 -0.421; H 2.668 1.525 0.366; H 1.502 -1.881 -1.688; H 2.763 -0.889 -2.389; H 4.310 -1.566 -0.504; H 3.017 -2.557 0.169; H 3.712 -2.955 -1.411; N -0.058 -2.209 0.600; H -0.621 -1.589 1.569; H -0.627 -2.819 0.030; H 0.785 -2.705 0.852"}}, "rates": {"method": "Transition-state theory for this one path, with no tunnelling or recrossing, for a free precursor molecule in 100 Pa of the co-reactant. It's capped where the step or its reverse would outrun the collisions of hard spheres 5 Å across. Where the two bind by over about 90 kJ/mol, most of the precursor can be held as their complex, and reacts more slowly than this. It's the forward rate alone, in the high-pressure limit, so a small molecule at a reactor's pressure can be far slower, and a surface far faster. The rates aren't checked against measurements, and an error of 10 kJ/mol changes one 8-fold at 300 °C. The methods share their entropies, whose error can be tenfold too, and isn't in the spread.", "200 °C": {"log10_of_the_rate_per_s": {"ωB97M-V": -2.7, "PBE0-D3(BJ)": -2.2, "r²SCAN-D4": -1.9, "ωB97M(2)": -2.6}, "spread_across_methods_in_powers_of_ten": 0.9, "in_ωB97M-V": {"set_by": "the saddle", "ΔH_kJ_per_mol": 33, "log10_of_the_prefactor_of_exp(−ΔH/RT)_per_s": 0.9}}, "300 °C": {"log10_of_the_rate_per_s": {"ωB97M-V": -2.0, "PBE0-D3(BJ)": -1.6, "r²SCAN-D4": -1.3, "ωB97M(2)": -1.9}, "spread_across_methods_in_powers_of_ten": 0.7, "in_ωB97M-V": {"set_by": "the saddle", "ΔH_kJ_per_mol": 34, "log10_of_the_prefactor_of_exp(−ΔH/RT)_per_s": 1.1}}, "400 °C": {"log10_of_the_rate_per_s": {"ωB97M-V": -1.4, "PBE0-D3(BJ)": -1.0, "r²SCAN-D4": -0.8, "ωB97M(2)": -1.3}, "spread_across_methods_in_powers_of_ten": 0.6, "in_ωB97M-V": {"set_by": "the saddle", "ΔH_kJ_per_mol": 35, "log10_of_the_prefactor_of_exp(−ΔH/RT)_per_s": 1.3}}}, "species": [{"species": "Nb(NtBu)(NEt2)3", "name": "(tert-butylimido)tris(diethylamido)niobium (TBTDEN)", "formula": "C16H39N4Nb", "spin": "singlet", "starts_relaxed": {"by the learned potential": 84, "by DFT, until clearly higher": 2}, "in_PBE0-D3(BJ)": {"bonds_to_the_centre": [{"ligand": "NtBu", "count": 1, "distances_Å": {"Nb–N": 1.756}, "bond_order": 2.06, "relaxed_force_constant_N_per_m": 684, "ligand's_intrinsic_charge_e": -0.38}, {"ligand": "NEt2", "count": 2, "distances_Å": {"Nb–N": 2.01}, "bond_order": 0.89, "relaxed_force_constant_N_per_m": 281, "ligand's_intrinsic_charge_e": -0.34}, {"ligand": "NEt2", "count": 1, "distances_Å": {"Nb–N": 1.999}, "bond_order": 0.92, "relaxed_force_constant_N_per_m": 300, "ligand's_intrinsic_charge_e": -0.31}], "angles_degrees": {"N–Nb–N": [107, 109, 111, 112]}, "centre's_charge_e": {"intrinsic": 1.34, "Bader": 2.4}, "dipole_moment_D": 1.06, "highest_filled_level_eV": -5.56, "orbital_gap_eV": 5.3, "zero_point_energy_kJ_per_mol": 1424.1, "entropy_at_298_K_J_per_mol_K": 792, "strongest_harmonic_infrared_bands_[cm⁻¹,km/mol]": [[1042, 164], [1317, 358], [3047, 241], [3122, 174], [3131, 310]], "atoms_Å": "Nb 0.000 0.000 0.000; C -3.038 -0.442 -2.545; C -1.797 -1.298 -2.291; C -2.213 -2.700 -1.848; C -0.970 -1.385 -3.575; N -1.001 -0.699 -1.261; H -3.644 -0.365 -1.641; H -2.750 0.565 -2.849; H -3.653 -0.880 -3.335; H -2.800 -2.650 -0.929; H -1.331 -3.312 -1.654; H -2.815 -3.189 -2.618; H -0.642 -0.390 -3.880; H -1.559 -1.821 -4.385; H -0.085 -2.003 -3.419; C -3.060 -0.617 1.594; C -1.850 -1.315 2.183; N -0.602 -0.693 1.788; C 0.426 -0.762 2.806; C 0.957 -2.163 3.068; H -3.014 -0.627 0.505; H -3.099 0.424 1.920; H -3.983 -1.114 1.903; H -1.874 -2.378 1.906; H -1.924 -1.285 3.279; H 0.044 -0.331 3.745; H 1.271 -0.124 2.514; H 1.378 -2.579 2.151; H 0.161 -2.827 3.409; H 1.736 -2.149 3.833; C -2.407 3.020 -0.733; C -0.962 2.733 -1.111; N -0.234 1.984 -0.106; C 0.141 2.742 1.072; C 1.229 3.780 0.836; H -2.945 2.084 -0.570; H -2.478 3.615 0.179; H -2.911 3.574 -1.529; H -0.941 2.158 -2.038; H -0.447 3.678 -1.328; H -0.738 3.230 1.518; H 0.487 2.041 1.844; H 0.905 4.547 0.131; H 2.128 3.313 0.430; H 1.490 4.281 1.770; C 3.725 1.109 -0.741; C 2.913 0.281 0.243; N 1.888 -0.544 -0.366; C 2.371 -1.565 -1.273; C 3.242 -2.623 -0.612; H 3.062 1.724 -1.353; H 4.316 0.479 -1.406; H 4.417 1.766 -0.209; H 3.589 -0.327 0.861; H 2.430 0.971 0.948; H 1.499 -2.046 -1.715; H 2.927 -1.114 -2.107; H 4.164 -2.203 -0.206; H 2.704 -3.109 0.204; H 3.523 -3.387 -1.340"}}, {"species": "NH3", "name": "ammonia", "formula": "H3N", "smiles": "N", "spin": "singlet"}, {"species": "Nb(NtBu)(NH2)(NEt2)2", "name": "amido(tert-butylimido)bis(diethylamido)niobium", "formula": "C12H31N4Nb", "spin": "singlet", "starts_relaxed": {"by the learned potential": 68, "by DFT, until clearly higher": 2}, "in_PBE0-D3(BJ)": {"bonds_to_the_centre": [{"ligand": "NtBu", "count": 1, "distances_Å": {"Nb–N": 1.75}, "bond_order": 2.1, "relaxed_force_constant_N_per_m": 702, "ligand's_intrinsic_charge_e": -0.36}, {"ligand": "NH2", "count": 1, "distances_Å": {"Nb–N": 2.012}, "bond_order": 0.92, "relaxed_force_constant_N_per_m": 298, "ligand's_intrinsic_charge_e": -0.38}, {"ligand": "NEt2", "count": 2, "distances_Å": {"Nb–N": 1.994}, "bond_order": 0.92, "relaxed_force_constant_N_per_m": 302, "ligand's_intrinsic_charge_e": -0.32}], "angles_degrees": {"N–Nb–N": [106, 107, 109, 110, 112, 113]}, "centre's_charge_e": {"intrinsic": 1.36, "Bader": 2.42}, "dipole_moment_D": 1.05, "highest_filled_level_eV": -5.62, "orbital_gap_eV": 5.3, "zero_point_energy_kJ_per_mol": 1124.5, "entropy_at_298_K_J_per_mol_K": 696, "strongest_harmonic_infrared_bands_[cm⁻¹,km/mol]": [[1323, 409], [3006, 190], [3045, 194], [3119, 149], [3130, 241]], "atoms_Å": "Nb 0.000 0.000 0.000; C 3.586 -0.134 1.676; C 3.037 -0.843 0.439; C 3.880 -0.482 -0.783; C 3.059 -2.355 0.657; N 1.684 -0.422 0.221; H 3.578 0.947 1.532; H 4.613 -0.449 1.876; H 2.974 -0.368 2.549; H 3.504 -0.996 -1.669; H 3.842 0.593 -0.967; H 4.923 -0.771 -0.633; H 4.079 -2.709 0.820; H 2.456 -2.619 1.528; H 2.647 -2.868 -0.214; N -1.143 -1.527 0.640; H -2.145 -1.490 0.766; H -0.803 -2.410 0.987; C -2.118 -0.764 -3.163; C -1.648 0.444 -2.368; N -0.265 0.362 -1.943; C 0.706 0.644 -2.979; C 0.913 2.133 -3.217; H -1.531 -0.890 -4.074; H -2.012 -1.670 -2.564; H -3.166 -0.656 -3.455; H -1.825 1.365 -2.941; H -2.292 0.539 -1.481; H 0.410 0.161 -3.920; H 1.655 0.193 -2.688; H -0.017 2.626 -3.509; H 1.642 2.303 -4.013; H 1.276 2.613 -2.306; C 1.619 3.277 0.898; C 0.659 2.489 1.778; N -0.284 1.674 1.039; C -1.626 2.204 0.938; C -1.768 3.453 0.081; H 2.323 3.849 1.507; H 2.189 2.591 0.268; H 1.087 3.969 0.244; H 1.244 1.843 2.439; H 0.107 3.178 2.430; H -2.284 1.423 0.524; H -2.028 2.397 1.943; H -1.216 4.290 0.512; H -1.378 3.271 -0.923; H -2.816 3.752 0.001"}}, {"species": "HNEt2", "name": "diethylamine", "formula": "C4H11N", "smiles": "CCNCC", "spin": "singlet"}], "run_times": ["search over shapes, conformers and spins, with the learned potential OrbMol-v2, 4 runs (4 to 60 atoms): 11 to 2,487 s each on 4 vCPUs (AMD EPYC).", "PBE0-D3(BJ) relaxations and vibrations, in the DFT code, 2 runs (48 to 60 atoms): 693 to 1,360 s each on 32 vCPUs (AMD EPYC).", "single points in four functionals, with PBE0's charges and bond orders, in the DFT code, 3 runs (48 to 64 atoms): 254 to 698 s each on 32 vCPUs (AMD EPYC, Intel Xeon).", "PBE0-D3(BJ) relaxations and vibrations, in the DFT code, 2 runs (4 to 16 atoms): 7 to 40 s each on 4 vCPUs (AMD EPYC).", "single points in four functionals, with PBE0's charges and bond orders, in the DFT code, 2 runs (4 to 16 atoms): 15 to 66 s each on 4 vCPUs (AMD EPYC).", "PBE0 single points without and with spin–orbit coupling, in the DFT code, 2 runs (48 to 60 atoms): 49 to 82 s each on 16 vCPUs (AMD EPYC).", "PBE0 single points without and with spin–orbit coupling, in the DFT code, 2 runs (4 to 16 atoms): 3 to 6 s each on 4 vCPUs (AMD EPYC).", "search for the saddle point, with the learned potential OrbMol-v2 (64 atoms): 4,384 s on 4 vCPUs (AMD EPYC).", "PBE0-D3(BJ) saddle search and vibrations, in the DFT code (64 atoms): 842 s on 32 vCPUs (AMD EPYC).", "PBE0 single points without and with spin–orbit coupling, in the DFT code (64 atoms): 58 s on 32 vCPUs (AMD EPYC)."]}